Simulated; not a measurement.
{"formula": "Ir2WAl", "space_group": "P4/mmm", "property": "optical response and colour of a metal", "method": {"name": "r²SCAN", "program": "dft", "known_error": "In our tests on 21 metals, its reflectance near 633 nm missed the measured one by 4 percentage points in the median, but by 19 to 28 in copper, TiN and AuAl₂, and in an earlier test by 38 in VN."}, "notes": ["The spectrum is that of independent particles, without local fields or spin–orbit coupling. The free electrons' damping isn't calculated, but taken as 0.1 eV. The transitions between bands are smeared by 0.1 eV, and their lifetimes, which would smooth peaks and dips, are left out.", "A reflectance is a flat surface's at normal incidence, and the colour is that of its mirror reflection in daylight. They and ε are means over polarisations. The film is free-standing and has that mean ε, and the sunlight is AM1.5G. The sphere is far smaller than the wavelength, and a value for a range is a mean over photon energy.", "The lowest plasmon is taken as the first energy at which ε₁ rises through zero with an ε₂ under 2, or under 5 if that zero is sharp."], "structure": {"cell": {"a": 2.838, "c": 7.02}, "sites": [["Ir", "2g", 0, 0, 0.2681], ["W", "1c", 0.5, 0.5, 0], ["Al", "1d", 0.5, 0.5, 0.5]], "relaxed_in": "r²SCAN", "starting_structure": "a calculated one from the Alexandria database"}, "values": {"unscreened_plasma_energy_of_free_electrons_eV": 5.9, "polarisation_of_plasmon_and_onset": "none, as they are those of the mean ε", "lowest_plasmon_eV": null, "interband_onset_eV": null, "reflectance_percent": {"450 nm": 57, "550 nm": 57, "633 nm": 51, "650 nm": 50}, "permittivity_at_633_nm": {"ε1": 16, "ε2": 22}, "interband_ε2": {"0.5 eV": 14, "0.75 eV": 12, "1 eV": 12, "1.25 eV": 18, "1.5 eV": 20, "2 eV": 23, "3 eV": 20, "5 eV": 13}, "colour_CIELAB": {"L*": 80, "a*": -4, "b*": -1, "C*": 4}, "sunlight_absorbed_by_an_opaque_piece_percent": 44, "daylight_through_a_10_nm_film_percent": 14, "width_of_hyperbolic_range_eV": 0.0, "absorption_of_a_small_sphere_in_water_um2_per_um3": {"400 to 700 nm": 9.2, "700 to 1350 nm": 5.6}, "mean_interband_ε2_from_800_to_2500_nm": 15}, "ground_state": {"method": "r²SCAN", "program": "dft", "energy_above_hull_meV_per_atom": 5, "magnetic_order": "none"}, "notes_on_the_results": {"notes": ["The free electrons' plasma energy is 5.90 eV (5.9 across c and 6.0 along c). The mean ε₁ first rises through zero at 1.05 eV, but with an ε₂ of 16 that is too damped to count as a plasmon. The mean ε has no plasmon up to 24 eV.", "Up to 8 eV, the mean ε₂ of the transitions between bands has a local peak of 31 at 2.4 eV. It is already over 1 at 0.3 eV, the lowest energy that is looked at, so no onset is given.", "At 633 nm, depending on the polarisation, it reflects 49% across c and 54% along c, a contrast of 5 points.", "Between 0.5 and 5 eV, a small sphere of it in water absorbs with its most prominent peak at 1.07 eV, where its cross-section for each volume is 6.3 μm² per μm³ and ε is −3.1 + 15i for the polarisation that absorbs most. By 5 eV that cross-section has risen further, to 40. The sphere's plasmon needs ε₁ near −3.5 and a small ε₂.", "From 4.11 eV to 4.70 eV, ε₁ is negative for one polarisation and positive for another, and that is the widest of several such stretches. But to count as hyperbolic it has to be larger in size than ε₂ in both, and no such range is 0.05 eV wide. Within that stretch it comes nearest at 4.43 eV, where ε is −1.7 + 17i across c and 1.7 + 17i along c."]}, "run_times": {"this_property": ["r²SCAN single point with independent-particle optics (4 atoms, 1,014 k-points, 507-point k-mesh for the optics, 60 bands, k·p interpolation between the k-points): 42 s on 4 vCPUs (AMD EPYC)."]}}